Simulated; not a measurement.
{"formula": "GdPdSb", "space_group": "P6_3mc", "property": "surface energy and work function", "of": {"face": "(0 0 0 1)", "terminations": ["half a plane of Gd, with Pd at 1.29 Å beneath it as cut", "half a plane of Gd, with Sb at 1.70 Å beneath it as cut"]}, "method": {"name": "r²SCAN on a slab", "program": "dft", "known_error": "In our r²SCAN tests on four faces of Fe and Ni, work functions were 0.25 to 1.0 eV too low, and Fe's mean surface energy matched measurement; other magnets' are untested."}, "notes": ["The slab was started in the crystal's magnetic order, and no other was tried at the face.", "The surface stress is rough: in our test on one face of a metal, it went from 0.8 to 1.9 N/m with the mesh and the thickness.", "The moments are sizes, for each element's outermost atoms, however deep those lie. Each is within a sphere whose radius is about 0.4 of its atom's shortest bond, so a change in that bond at the face changes the value by that alone.", "The cut leaves half of one plane on each side, and a face that ends in a whole plane can have very different values.", "The cut breaks 16.4 Gd–Pd (2.95 to 3.62 Å), 16.4 Gd–Sb (3.15 to 3.35 Å), 5.5 Gd–Gd (3.76 Å) and 5.5 Pd–Sb (3.00 Å) bonds per nm², for the two new faces together.", "The slab's two sides differ, so its energy and stress are their means, and any pair of numbers is in the order of the terminations.", "The slab is bare and stoichiometric. A learned potential (PET-OMat, with Tb for Gd) chose its cut and starting positions, from which r²SCAN relaxed it, with its middle held. A reconstruction may have been missed, and no other thickness was tried.", "The values leave out spin–orbit coupling.", "The remaining notes are on the crystal's structure and ground state.", "A real form can lie above another if it is made at high pressure or temperature. DFT can also misrank two forms, as r²SCAN puts rutile above anatase, and hcp Co above bcc.", "r²SCAN can choose the wrong magnetic order in a metal."], "caution": "The crystal's structure or ground state is in some doubt; see the notes after the results.", "structure": {"cell": {"a": 4.595, "c": 7.511}, "sites": [["Gd", "2a", 0, 0, 0], ["Pd", "2b", "1/3", "2/3", 0.1719], ["Sb", "2b", "1/3", "2/3", 0.7732]], "relaxed_in": "r²SCAN", "starting_structure": "a calculated one from the Materials Project", "slab": {"atoms": 24, "thickness_A": 15.0, "surface_cell": {"a": 4.6, "b": 7.96, "gamma": 90.0}}}, "values": {"mean_surface_energy_J_per_m2": 1.26, "work_function_eV": [2.6, 2.35], "mean_tensile_surface_stress_averaged_over_directions_N_per_m": 0.1, "outer_atoms_move_out_from_slab_middle_A": [{"Gd": -0.39}, {"Gd": -0.39}], "moment_within_spheres_of_topmost_atoms_μB": [{"Gd": 7.22}, {"Gd": 7.11}], "their_moment_within_spheres_in_the_crystal_μB": [{"Gd": 7.07}, {"Gd": 7.07}]}, "ground_state": {"method": "r²SCAN", "program": "dft", "energy_above_hull_meV_per_atom": 43, "magnetic_order": "antiferromagnetic", "kind_of_order_is_decided_in_this_method": false}, "notes_on_the_results": {"notes": ["The remaining notes are on the crystal's structure and ground state.", "The crystal lies 43 meV per atom above another structure of this formula, one built by analogy with a form of YPdSb, in space group F-43m.", "The magnetic order is undecided, since the lowest states are too close to rank with confidence."]}, "run_times": {"this_property": ["The learned potential PET-OMat, first guess at the structure, which DFT may not use (12 atoms): 7 s on 4 vCPUs (Intel Xeon).", "The learned potential PET-OMat, screening and relaxations of candidate slabs, 3 runs (at most 96 atoms): from 55 s (1 face) to 2.9 min (12 faces) on 16 vCPUs, summing to 5.0 min.", "r²SCAN relaxation in a fixed cell, 5 runs (spin-polarised, cell with vacuum): from 2.9 min (24 atoms, 40 k-points, 5 steps) to 20 min (48 atoms, 16 k-points, 8 steps) on 16 vCPUs (Intel Xeon), summing to 34 min.", "r²SCAN single point, 9 runs (spin-polarised): from 71 s (12 atoms, 756 k-points) to 8.2 min (48 atoms, 30 k-points, cell with vacuum) on 16 vCPUs (Intel Xeon), summing to 34 min.", "Together these used 20 vCPU-hours.", "These runs were for 5 cuts of its faces together."]}}